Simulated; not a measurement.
{"material": "amorphous Fe₆₂B₃₁C₇", "nominal_atomic_percent": {"B": 31.0, "C": 7.0, "Fe": 62.0}, "how_its_cells_were_made": "The learned potential PET-OMat-S 1.0 cooled 4 melts of about 100 atoms (starting temperature 2300 to 2400 K) at 62 to 67 K/ps, with its pressure corrected to DFT's, to 45% of their starting temperature, and then to 300 K in a few ps. VASP, in r²SCAN at one k-point, with collinear spin from a ferromagnetic start, then relaxed each glass's atoms and volume at 0 K. So fast a quench leaves more disorder than a real glass has, and the composition may really crystallise or unmix.", "cell": "Number 3 of 4. One cell's values scatter about the glass's.", "atoms_in_the_cell": {"B": 30, "C": 7, "Fe": 60}, "structure": {"method": "A learned potential's quench, relaxed in r²SCAN by VASP.", "cubic_cell_side_angstrom": 9.629, "positions_angstrom": {"B": [[0.76, 7.23, 1.64], [9.27, 0.36, 7.09], [8.74, 3.57, 7.35], [4.99, 6.42, 8.48], [3.9, 2.07, 3.25], [6.86, 6.56, 1.43], [3.96, 5.12, 4.99], [4.58, 8.88, 0.92], [2.16, 6.48, 7.24], [5.79, 2.89, 8.99], [8.13, 5.8, 3.99], [5.81, 6.6, 2.99], [2.45, 4.04, 8.01], [1.1, 4.59, 2.61], [9.36, 1.83, 3.85], [3.7, 4.66, 1.05], [8.97, 3.62, 9.08], [0.47, 8.87, 1.42], [4.16, 7.85, 9.12], [7.09, 2.74, 2.65], [6.77, 1.23, 1.9], [6.76, 9.6, 8.34], [3.82, 8.4, 2.37], [1.6, 2.63, 5.94], [2.53, 4.88, 3.81], [3.63, 9.15, 3.87], [6.45, 1.82, 5.61], [9.53, 2.17, 0.31], [7.24, 3.91, 8.46], [1.76, 2.04, 0.51]], "C": [[5.07, 2.71, 5.98], [3.62, 0.27, 6.97], [0.81, 7.89, 4.66], [7.57, 8.79, 4.17], [0.6, 8.83, 7.61], [8.7, 6.41, 7.36], [6.03, 7.16, 6.04]], "Fe": [[3.7, 6.87, 3.85], [9.48, 9.56, 4.83], [6.11, 5.6, 4.83], [2.17, 4.88, 6.07], [8.88, 5.07, 5.88], [7.87, 7.34, 5.45], [6.74, 6.01, 7.43], [1.69, 0.67, 6.67], [0.77, 6.04, 4.16], [7.4, 2.88, 0.66], [7.35, 1.03, 3.89], [3.6, 3.04, 9.41], [2.34, 5.99, 1.95], [5.63, 8.25, 4.52], [8.97, 7.87, 3.19], [5.63, 2.99, 4.11], [0.56, 7.27, 6.44], [3.11, 5.77, 8.95], [6.89, 3.6, 6.43], [8.13, 5.62, 9.43], [3.29, 0.68, 8.91], [8.2, 0.42, 0.68], [4.19, 6.51, 6.44], [6.67, 8.62, 2.22], [3.33, 3.2, 4.76], [5.12, 2.84, 1.61], [0.76, 7.14, 9.06], [8.49, 7.75, 0.81], [5.08, 0.54, 2.84], [2.5, 8.16, 0.72], [9.19, 2.09, 5.92], [0.56, 5.05, 7.92], [9.09, 5.67, 2.06], [6.88, 4.79, 2.45], [4.45, 0.8, 5.27], [0.81, 0.28, 9.26], [3.29, 2.41, 6.98], [9.22, 3.22, 2.15], [2.59, 8.3, 7.87], [8.04, 3.58, 4.27], [5.65, 0.88, 0.21], [6.27, 7.89, 9.43], [4.67, 6.72, 1.26], [7.27, 0.05, 6.21], [0.87, 3.52, 4.28], [5.46, 1.48, 7.51], [1.98, 1.2, 4.14], [0.97, 2.55, 8.11], [5.17, 8.58, 7.26], [7.96, 1.71, 8.17], [1.31, 4.27, 0.42], [2.55, 3.21, 2.23], [4.49, 4.8, 2.95], [4.73, 4.32, 7.39], [8.32, 8.26, 8.01], [3.1, 0.86, 1.64], [1.77, 8.46, 3.09], [5.67, 4.87, 0.11], [0.63, 1.09, 2.13], [2.65, 8.44, 5.48]]}}, "density": {"method": "The volume that VASP's r²SCAN gave after the learned potential's quench.", "known_error": "Against 31 measured amorphous metals it was 3% high on average, and its root-mean-square error in a change was 9%.", "g_per_cm3": 6.99}}